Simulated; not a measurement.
{"formula": "Ti2Mn4Ga3", "space_group": "C2/m", "property": "plasma frequency and Fermi velocity", "method": {"name": "r²SCAN", "program": "The DFT code and BoltzTraP2 26.3.1", "known_error": "In our tests on 28 metals, its plasma frequencies missed the measured ones by 13% in the median and were mostly too high, most of all in the magnets Fe and FeSn, at 1.7 and 2.6 times the measured."}, "notes": ["BoltzTraP2 interpolated the bands from 576 irreducible k-points. The sums over the Fermi surface are at 300 K, without spin–orbit coupling. The plasma frequency is Drude's, unscreened. All electrons are taken to have one mean free path λ, which isn't calculated. Correlations that make electrons heavier are left out.", "These are the figures of the magnetic order that is given, and can change much with that order.", "The remaining notes are on the crystal's structure and ground state.", "r²SCAN can give a metal moments that are too large, or that the real one lacks, and can choose the wrong order.", "r²SCAN's large moments on Mn made several metals' volumes over 5% too large in our tests."], "structure": {"cell": {"a": 9.517, "b": 3.582, "c": 8.267, "beta": 107.3}, "sites": [["Ti", "4i", 0.3286, 0, 0.7818], ["Mn", "4i", 0.0107, 0, 0.336], ["Mn", "4i", 0.339, 0, 0.1139], ["Ga", "2a", 0, 0, 0], ["Ga", "4i", 0.3408, 0, 0.4419]], "relaxed_in": "r²SCAN", "starting_structure": "a calculated one from the Alexandria database"}, "values": {"plasma_frequency_eV": 1.97, "rms_fermi_velocity_1e5_m_per_s": 3.08, "resistivity_times_mean_free_path_1e-16_ohm_m2": 41.5, "lowest_plasma_frequency_eV": 0.95, "highest_plasma_frequency_eV": 2.98, "resistivity_times_mean_free_path_along_best_axis_1e-16_ohm_m2": 18.8, "resistivity_times_mean_free_path_along_worst_axis_1e-16_ohm_m2": 155}, "ground_state": {"method": "r²SCAN", "program": "dft", "energy_above_hull_meV_per_atom": 47, "magnetic_order": "antiferromagnetic"}, "notes_on_the_results": {"notes": ["The plasma frequency is 2.98 eV along b, 1.37 along a and 0.95 normal to the ab plane, with a root mean square of 1.97. On their own k-mesh, these sums have 0.23 states per eV and atom at the Fermi level.", "The resistivity times λ is 18.8 × 10⁻¹⁶ Ω m² along b, 79.5 at 4° from a and 155 at 4° from the normal to the ab plane, with a harmonic mean of 41.5."]}, "run_times": {"this_property": ["r²SCAN single point with band energies, 6 runs (18 atoms, 336 k-points, spin-polarised): from 33 s (bands at 80 k-points) to 3.7 min (bands at 320 k-points) on 16 vCPUs, summing to 10 min.", "BoltzTraP2, band interpolation and Boltzmann transport, 3 runs (18 atoms, 20 bands): from 3 s (80 irreducible k-points) to 5 s (576 irreducible k-points) on 4 vCPUs (AMD EPYC), summing to 11 s.", "Together these used 2.7 vCPU-hours."]}}